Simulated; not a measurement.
{"formula": "Rb2CdThS4", "space_group": "P2/m", "property": "effective masses", "method": {"name": "r²SCAN+rVV10 without spin–orbit coupling or phonons, as the bare bands' conductivity masses, averaged over each edge's carriers at 300 K", "program": "The DFT code and BoltzTraP2 26.3.1", "known_error": "We have no test on the bands of thorium, whose masses depend strongly on the functional."}, "notes": ["A carrier's mass is the harmonic mean over directions.", "The distance to the next band is the least at one k-point, among the states within 0.1 eV of the edge.", "In reality an actinide's 5f bands are much changed by spin–orbit coupling and by correlation, which are left out, so the figures for any edge that is made of them are only a rough guide.", "Coordinates of k are in the reciprocal axes of the conventional cell.", "The remaining notes are on the crystal's structure and ground state.", "The gap in r²SCAN+rVV10 is typically 20 to 30% too narrow, by our tests."], "values": {"electron_mass_mₑ": 0.81, "electron_masses_by_direction_mₑ": {"along b": 0.56, "along [101]": 0.61, "at 8° from [10−1]": 4.1}, "electron_density_of_states_mass_mₑ": 0.99, "effective_density_of_conduction_states_at_300_K_per_cm3": 2.5e+19, "conduction_bottom_at": "Γ", "distance_to_the_next_conduction_band_eV": 0.21, "hole_mass_mₑ": 1.1, "hole_masses_by_direction_mₑ": {"along b": 0.48, "at 7° from the normal to the bc plane": 2.0, "at 7° from c": 5.7}, "hole_density_of_states_mass_mₑ": 1.6, "effective_density_of_valence_states_at_300_K_per_cm3": 5.1e+19, "valence_top_at": "zone-boundary point k = (0.5, 0, 0)", "distance_to_the_next_valence_band_eV": 0.32}, "structure": {"cell": {"a": 6.969, "b": 4.147, "c": 8.062, "beta": 108.39}, "sites": [["Rb", "1a", 0, 0, 0], ["Rb", "1e", 0.5, 0.5, 0], ["Cd", "1f", 0, 0.5, 0.5], ["Th", "1g", 0.5, 0, 0.5], ["S", "2m", 0.2286, 0, 0.6901], ["S", "2n", 0.2736, 0.5, 0.2964]], "relaxed_in": "r²SCAN+rVV10", "starting_structure": "a calculated one from the Alexandria database"}, "ground_state": {"method": "r²SCAN+rVV10", "program": "dft", "energy_above_hull_meV_per_atom": 38, "magnetic_order": "none"}, "run_times": {"this_property": ["r²SCAN+rVV10 single point with band energies, 2 runs (8 atoms, 48 k-points): 19 s (bands at 72 k-points) and 29 s (bands at 47 k-points) on 4 vCPUs (Intel Xeon).", "r²SCAN+rVV10 single point with band energies, 4 runs (8 atoms, 48 k-points): from 10 s to 19 s (both of those: bands at 320 k-points) on 16 vCPUs (Intel Xeon), summing to 59 s.", "BoltzTraP2, band interpolation and Boltzmann transport (8 atoms, 4 bands, 638 irreducible k-points): 27 s on 4 vCPUs (AMD EPYC).", "Together these used 21 vCPU-minutes."]}}